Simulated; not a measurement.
{"formula": "KGaHfCl6", "space_group": "P-31c", "property": "Bader charges", "method": {"name": "r²SCAN+rVV10, with Bader's analysis of the density", "program": "our DFT code", "known_error": "In our tests on over 100 crystals, our DFT code's and VASP's mean charges of an element differed by 0.01 e in the median, and by about 0.3 e at most, in perchlorates, where our DFT code's match a calculation with all the electrons."}, "notes": ["A Bader charge is not an oxidation state: in a salt it's usually smaller, and in an alloy it also counts how the atoms share the space.", "Our own script averages the atoms' charges, and gives any maximum of the density on a bond between two like atoms of a non-metal or metalloid to those atoms.", "The values leave out spin–orbit coupling.", "The remaining notes are on the crystal's structure and ground state.", "The gap of a halide in r²SCAN+rVV10 is typically 25 to 35% too narrow, by our tests."], "values": {"mean_charges_e": {"K": 0.87, "Ga": 0.8, "Hf": 2.5, "Cl": -0.7}, "mean_basin_volumes_Å3": {"K": 21.4, "Ga": 25.2, "Hf": 11.5, "Cl": 33.3}}, "structure": {"cell": {"a": 7.356, "c": 11.229}, "sites": [["K", "2c", "1/3", "2/3", 0.25], ["Ga", "2b", 0, 0, 0], ["Hf", "2d", "2/3", "1/3", 0.25], ["Cl", "12i", 0.0642, 0.3901, 0.624]], "relaxed_in": "r²SCAN+rVV10", "starting_structure": "a calculated one from the Alexandria database"}, "ground_state": {"method": "r²SCAN+rVV10", "program": "our DFT code", "energy_above_hull_meV_per_atom": 72, "magnetic_order": "none"}, "run_times": {"this_property": ["Our DFT code, r²SCAN+rVV10 single point with Bader charges (18 atoms, 81 k-points): 49 s on 4 vCPUs (Intel Xeon)."]}}